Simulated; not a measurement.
{"formula": "Y4AlS3", "space_group": "Cmmm", "property": "Bader charges", "method": {"name": "r²SCAN, with Bader's analysis of the density", "program": "our DFT code", "known_error": "In our tests on over 100 crystals, our DFT code's and VASP's mean charges of an element differed by 0.01 e in the median, and by about 0.3 e at most, in perchlorates, where our DFT code's match a calculation with all the electrons."}, "notes": ["Sites are numbered by element in the order of the structure's list, and are given only where an element's atoms differ by 0.05 e or more.", "A Bader charge is not an oxidation state: in a salt it's usually smaller, and in an alloy it also counts how the atoms share the space.", "Our own script averages the atoms' charges, and gives any maximum of the density on a bond between two like atoms of a non-metal or metalloid to those atoms.", "Electrons between the atoms, as in an electride, count as an atom's unless the density has a maximum there."], "structure": {"cell": {"a": 8.18, "b": 11.398, "c": 3.897}, "sites": [["Y", "4g", 0.2421, 0, 0], ["Y", "4j", 0, 0.25, 0.5], ["Al", "2c", 0.5, 0, 0.5], ["S", "2d", 0, 0, 0.5], ["S", "4e", 0.25, 0.25, 0]], "relaxed_in": "r²SCAN", "starting_structure": "a calculated one from the Alexandria database"}, "values": {"mean_charges_e": {"Y": 1.67, "Al": -1.8, "S": -1.63}, "charges_of_unlike_sites_e": {"Y1": 1.62, "Y2": 1.72}, "mean_basin_volumes_Å3": {"Y": 16.2, "Al": 32.8, "S": 28.0}}, "ground_state": {"method": "r²SCAN", "program": "our DFT code", "energy_above_hull_meV_per_atom": 72, "magnetic_order": "none"}, "run_times": {"this_property": ["Our DFT code, r²SCAN single point with Bader charges (8 atoms, 528 k-points): 15 s on 4 vCPUs (AMD EPYC)."]}}